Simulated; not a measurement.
{"formula": "Cu(NO3)2", "space_group": "Pmn2_1", "property": "Bader charges", "method": {"name": "r²SCAN, with Bader's analysis of the density", "program": "our DFT code", "known_error": "In our tests on over 100 crystals, our DFT code's and VASP's mean charges of an element differed by 0.01 e in the median, and by about 0.3 e at most, in perchlorates, where our DFT code's match a calculation with all the electrons."}, "notes": ["Sites are numbered by element in the order of the structure's list, and are given only where an element's atoms differ by 0.05 e or more.", "A Bader charge is not an oxidation state: in a salt it's usually smaller, and in an alloy it also counts how the atoms share the space.", "Our own script averages the atoms' charges, and gives any maximum of the density on a bond between two like atoms of a non-metal or metalloid to those atoms.", "The remaining notes are on the crystal's structure and ground state.", "r²SCAN can choose the wrong magnetic order, or give one to a crystal that really has none."], "caution": "The crystal's structure or ground state is in some doubt; see the notes after the results.", "structure": {"cell": {"a": 11.124, "b": 5.077, "c": 8.361}, "sites": [["Cu", "4b", 0.249, 0.2259, 0], ["N", "2a", 0, 0.2296, 0.0412], ["N", "2a", 0, 0.7812, 0.4735], ["N", "4b", 0.2105, 0.23, 0.67], ["O", "2a", 0, 0.0483, 0.9463], ["O", "2a", 0, 0.6658, 0.6002], ["O", "4b", 0.0962, 0.332, 0.0951], ["O", "4b", 0.096, 0.8489, 0.401], ["O", "4b", 0.2015, 0.3799, 0.7896], ["O", "4b", 0.2118, 0.3202, 0.5339], ["O", "4b", 0.2182, 0.9838, 0.6949]], "relaxed_in": "r²SCAN", "starting_structure": "a calculated one from the Materials Project"}, "values": {"mean_charges_e": {"Cu": 1.28, "N": 0.9, "O": -0.51}, "charges_of_unlike_sites_e": {"O1": -0.45, "O2": -0.44, "O3": -0.54, "O4": -0.55, "O5": -0.52, "O6": -0.49, "O7": -0.53}, "mean_basin_volumes_Å3": {"Cu": 10.2, "N": 5.9, "O": 14.5}}, "ground_state": {"method": "r²SCAN", "program": "our DFT code", "energy_above_hull_meV_per_atom": 0, "magnetic_order": "antiferromagnetic"}, "notes_on_the_results": {"notes": ["The basins leave out 8% of the cell, where the density is under 0.001 electrons per bohr³.", "The remaining notes are on the crystal's structure and ground state.", "Without a U, the gap in r²SCAN of a compound with moments on an open d shell can be several times too narrow."]}, "run_times": {"this_property": ["Our DFT code, r²SCAN single point with Bader charges (36 atoms, 96 k-points, spin-polarised): 79 s on 16 vCPUs (AMD EPYC)."]}}